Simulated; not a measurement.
{"material": "amorphous SiO₂/largely crystalline HfO₂ with an oxide layer of 75% Li and 25% W", "family": "dipole layers between amorphous silica and largely crystalline hafnia", "design": {"dopant": "Li", "codopant": "W", "share": 25}, "added_cations_1e14_per_cm2": {"Li": 5.44, "W": 1.81}, "method": "Learned potentials made this structure. NEP89 quenched the two films, and PET-MAD relaxed them, and then, with every mass set to 25 u, melted the middle of the stack at 5000 K, held it at 3200 K for 4.5 ps, cooled it to 1400 K in 9 ps and then to 100 K, and relaxed it. r²SCAN at 500 eV (PAW, Γ point, dipole correction) then relaxed it for up to 12 steps, towards 0.12 eV/Å. Atoms tagged 0 stayed where the potentials put them, and those tagged 2 moved as one body. The undoped stacks' and crystalline oxides' values were calculated beforehand in the DFT code, with the same PAW files. A threshold shift is the vacuum step of a blank, which is the same stack with a layer of HfO₂, less this stack's.", "check_against_measurements": "This method missed its check: for six elements, differences between mean shifts were 0.32 V off, where 0.25 was allowed and predicting no change gives 0.44. That supports a large change's direction, and not its size. The other quantities are unchecked. No measured shift was compared for Li. No measured shift was compared for W.", "limits": "There is no silicon channel, gate metal or fixed charge, and the layer was put at the interface by hand. The potentials have no explicit long-range electrostatics. PET-MAD's energies favour large dipoles more than r²SCAN's do, so it probably exaggerates differences between layers. The slab's free faces can set its gap. The melt's height is fixed by an assumed volume for each oxide, which the added thickness mostly repeats.", "note": "This is one small glass. Its step scatters from glass to glass by 0.6 to 1.2 V, depending on the layer, so only the mean of many is a prediction. A state's shares are as the DFT code divides it among the atoms, and another division would give other shares.", "zero_of_the_shifts": "The blank only adds HfO₂ to HfO₂, which should shift nothing, yet its vacuum step lies 0.26 ± 0.05 V from that of the stack with no layer, for an unknown cause. So the zero of these shifts is unsure by about that much, and those from the blank were mostly more negative than the measured ones.", "threshold_shift_of_all_cells_V": {"mean": -0.741, "standard_error": 0.079, "cells": 127, "mean_from_the_stack_with_no_layer": -0.474}, "r2SCAN": {"vacuum_step_hafnia_less_silica_eV": -1.232, "slab_gap_eV": 3.212, "highest_filled_state_shares": {"O": 0.95, "Si": 0.0, "Hf": 0.05, "W": 0.0, "Li": 0.0}, "lowest_empty_state_shares": {"O": 0.38, "Si": 0.0, "Hf": 0.06, "W": 0.55, "Li": 0.0}, "threshold_shift_V": -0.428, "largest_force_left_eV_per_angstrom": 0.055, "dopants": {"Li": {"effective_coordination_number": 3.19, "oxygen_bond_angstrom": 1.965, "share_of_its_oxygens_on_Si": 0.39, "share_of_its_oxygens_on_Hf": 0.67}, "W": {"effective_coordination_number": 4.9, "oxygen_bond_angstrom": 1.869, "share_of_its_oxygens_on_Si": 0.09, "share_of_its_oxygens_on_Hf": 0.73}}, "Si_O_Si_bridges": 45, "oxygens_on_one_Si": 6, "O_O_bonds": 0}, "structure_from_the_learned_potentials": {"cell_angstrom": [10.5, 10.5, 28.0], "elements": "O O O O O O Si O O O O Si O Si O O O O O O Si Si O O O Si O O Si Si O O Si O O O Si Si O O O Si O Si O Si O O O O O Si Si Si O O Si Si O Si O Si O Si O O O Si O O O Si O Hf Hf O O Hf O Hf Hf O O Hf O O Hf O O O O O Hf Hf Hf O O O O O O Hf O Hf O O O Hf O Hf O Hf Hf Hf O O Hf O O O O O O Hf O O O O O O O O Hf O O O Hf Hf O O Hf Hf O O W O O O O O O Li Li O Li O O Li Li W Li", "tags": "01110010100100101010101110010100001011001011010001100111001001001101110112221122112222222111111122212222122211122111112121111222112112212122211111111111111111111", "positions_angstrom": [[5.513, 0.102, 5.413], [9.625, 0.574, 9.643], [0.002, 6.409, 12.068], [6.27, 7.03, 10.081], [1.048, 9.253, 6.176], [4.401, 6.578, 8.301], [4.356, 3.549, 9.584], [0.268, 1.223, 5.372], [5.729, 0.696, 12.604], [9.171, 1.807, 7.358], [7.974, 6.078, 5.244], [5.76, 0.787, 14.294], [6.774, 4.021, 6.222], [9.333, 6.546, 7.985], [8.098, 0.184, 11.791], [2.059, 8.61, 8.49], [9.604, 8.741, 10.979], [5.366, 3.629, 8.303], [9.386, 6.554, 9.603], [2.837, 3.448, 8.863], [5.104, 7.688, 9.194], [8.251, 4.642, 6.022], [4.295, 4.924, 10.566], [8.02, 6.796, 11.912], [4.418, 1.633, 14.603], [6.03, 10.327, 8.427], [4.247, 4.987, 6.259], [6.287, 0.018, 10.016], [10.263, 1.562, 8.51], [2.479, 8.668, 10.017], [8.074, 7.434, 7.43], [4.642, 2.486, 6.004], [9.298, 1.867, 5.738], [9.106, 3.44, 5.3], [0.122, 0.471, 12.092], [2.879, 0.58, 5.912], [6.568, 10.242, 11.588], [1.479, 6.077, 11.49], [4.71, 0.629, 7.886], [7.489, 8.835, 5.317], [2.631, 0.648, 13.015], [4.408, 0.924, 6.296], [1.754, 7.389, 10.625], [1.706, 0.7, 11.758], [7.22, 0.104, 7.373], [4.186, 5.268, 12.145], [5.75, 8.758, 8.19], [9.016, 5.047, 7.411], [2.831, 7.26, 6.356], [1.885, 2.172, 11.036], [2.057, 10.067, 10.638], [1.318, 0.357, 6.292], [1.547, 7.996, 7.082], [1.591, 3.314, 9.916], [2.733, 5.936, 12.509], [1.353, 4.73, 10.637], [7.268, 7.373, 5.997], [4.265, 6.544, 6.679], [6.267, 8.733, 12.125], [5.257, 3.793, 6.691], [1.049, 0.831, 7.829], [6.492, 7.176, 11.658], [5.643, 7.14, 6.037], [7.098, 10.354, 5.761], [4.833, 2.442, 10.606], [4.079, 8.446, 10.195], [0.276, 7.023, 7.365], [9.521, 10.356, 11.092], [5.367, 6.373, 12.511], [0.217, 2.958, 9.155], [8.124, 0.929, 5.1], [9.396, 7.136, 11.12], [4.201, 7.93, 17.944], [0.489, 1.944, 22.47], [0.489, 7.199, 22.468], [5.742, 3.097, 22.891], [9.289, 2.01, 19.033], [5.884, 3.636, 17.657], [9.243, 8.348, 22.893], [9.24, 9.784, 21.364], [2.105, 3.448, 17.471], [5.716, 10.096, 19.088], [2.234, 8.346, 22.894], [7.489, 7.2, 22.473], [7.488, 0.695, 20.883], [3.988, 0.694, 20.881], [2.239, 4.533, 21.371], [5.74, 8.348, 22.9], [9.24, 5.906, 22.841], [2.272, 4.811, 19.186], [2.126, 3.306, 15.436], [9.196, 10.057, 19.215], [5.754, 9.032, 16.997], [0.469, 0.812, 18.759], [7.47, 0.936, 18.788], [9.554, 7.338, 18.726], [7.492, 3.421, 21.076], [3.989, 5.946, 20.886], [0.492, 5.937, 20.888], [7.689, 5.311, 14.382], [0.491, 3.412, 21.079], [3.988, 7.197, 22.472], [5.736, 0.657, 22.838], [2.238, 9.782, 21.363], [2.213, 2.006, 18.929], [0.489, 8.661, 21.07], [2.242, 5.904, 22.842], [5.741, 4.537, 21.367], [9.364, 4.653, 19.273], [4.062, 1.024, 18.79], [7.167, 7.732, 17.778], [5.739, 9.785, 21.369], [9.243, 4.535, 21.37], [7.477, 6.513, 15.999], [5.537, 4.982, 19.133], [7.652, 4.96, 17.289], [4.027, 3.495, 15.071], [5.755, 2.166, 19.116], [2.237, 3.094, 22.899], [5.58, 9.86, 14.988], [3.99, 3.42, 21.082], [3.844, 4.942, 16.969], [1.926, 7.258, 18.22], [3.87, 6.048, 18.65], [4.108, 2.525, 17.216], [9.238, 0.654, 22.837], [3.99, 8.668, 21.084], [0.488, 0.687, 20.885], [6.0, 3.824, 15.524], [7.486, 2.429, 17.36], [7.488, 5.947, 20.889], [4.32, 4.015, 13.148], [9.004, 8.772, 17.518], [9.24, 3.096, 22.896], [5.737, 5.906, 22.841], [3.853, 10.258, 17.17], [7.49, 1.951, 22.466], [0.382, 5.964, 18.826], [7.488, 8.668, 21.082], [2.238, 0.652, 22.835], [3.988, 1.947, 22.467], [9.25, 3.466, 17.595], [2.335, 9.994, 19.196], [7.68, 3.266, 12.7], [7.644, 3.479, 14.43], [0.451, 4.728, 17.242], [0.427, 2.142, 17.148], [8.988, 7.739, 15.827], [0.608, 9.65, 17.413], [7.509, 10.192, 17.147], [9.213, 3.23, 15.278], [3.992, 1.903, 12.234], [3.089, 0.06, 14.699], [2.448, 8.736, 15.735], [0.467, 2.498, 15.2], [7.064, 1.626, 14.672], [5.782, 7.435, 15.658], [5.297, 8.201, 14.058], [6.449, 2.542, 11.464], [2.438, 8.905, 17.465], [7.77, 6.276, 19.029]]}, "structure_after_r2SCAN": {"cell_angstrom": [10.5, 10.5, 28.0], "elements": "O O O O O O Si O O O O Si O Si O O O O O O Si Si O O O Si O O Si Si O O Si O O O Si Si O O O Si O Si O Si O O O O O Si Si Si O O Si Si O Si O Si O Si O O O Si O O O Si O Hf Hf O O Hf O Hf Hf O O Hf O O Hf O O O O O Hf Hf Hf O O O O O O Hf O Hf O O O Hf O Hf O Hf Hf Hf O O Hf O O O O O O Hf O O O O O O O O Hf O O O Hf Hf O O Hf Hf O O W O O O O O O Li Li O Li O O Li Li W Li", "tags": "01110010100100101010101110010100001011001011010001100111001001001101110112221122112222222111111122212222122211122111112121111222112112212122211111111111111111111", "positions_angstrom": [[5.513, 0.102, 5.413], [9.655, 0.57, 9.646], [0.03, 6.395, 12.068], [6.314, 7.048, 10.056], [1.048, 9.253, 6.176], [4.401, 6.578, 8.301], [4.354, 3.562, 9.578], [0.268, 1.223, 5.372], [5.86, 0.807, 12.563], [9.171, 1.807, 7.358], [7.974, 6.078, 5.244], [5.946, 0.932, 14.239], [6.774, 4.021, 6.222], [9.333, 6.546, 7.985], [8.18, 0.12, 11.788], [2.059, 8.61, 8.49], [9.741, 8.735, 10.938], [5.366, 3.629, 8.303], [9.394, 6.545, 9.602], [2.837, 3.448, 8.863], [5.119, 7.68, 9.188], [8.251, 4.642, 6.022], [4.315, 4.964, 10.521], [8.057, 6.909, 11.903], [4.584, 1.749, 14.54], [6.03, 10.327, 8.427], [4.247, 4.987, 6.259], [6.33, 0.055, 9.998], [10.263, 1.562, 8.51], [2.498, 8.642, 10.014], [8.074, 7.434, 7.43], [4.642, 2.486, 6.004], [9.298, 1.867, 5.738], [9.106, 3.44, 5.3], [0.192, 0.463, 12.097], [2.879, 0.58, 5.912], [6.633, 10.291, 11.562], [1.508, 6.055, 11.496], [4.71, 0.629, 7.886], [7.489, 8.835, 5.317], [2.724, 0.684, 12.994], [4.408, 0.924, 6.296], [1.793, 7.346, 10.607], [1.771, 0.693, 11.753], [7.22, 0.104, 7.373], [4.24, 5.308, 12.099], [5.75, 8.758, 8.19], [9.016, 5.047, 7.411], [2.831, 7.26, 6.356], [1.905, 2.151, 11.01], [2.102, 10.038, 10.654], [1.318, 0.357, 6.292], [1.547, 7.996, 7.082], [1.595, 3.3, 9.912], [2.772, 5.915, 12.506], [1.366, 4.698, 10.664], [7.268, 7.373, 5.997], [4.265, 6.544, 6.679], [6.253, 8.795, 12.092], [5.257, 3.793, 6.691], [1.049, 0.831, 7.829], [6.524, 7.242, 11.63], [5.643, 7.14, 6.037], [7.098, 10.354, 5.761], [4.845, 2.471, 10.607], [4.098, 8.426, 10.196], [0.276, 7.023, 7.365], [9.605, 10.339, 11.089], [5.402, 6.428, 12.467], [0.217, 2.961, 9.15], [8.124, 0.929, 5.1], [9.452, 7.15, 11.111], [4.48, 8.104, 17.881], [0.752, 2.139, 22.366], [0.752, 7.394, 22.364], [6.005, 3.292, 22.788], [9.552, 2.196, 18.936], [6.144, 3.811, 17.566], [9.506, 8.544, 22.789], [9.503, 9.979, 21.26], [2.346, 3.629, 17.394], [5.974, 10.278, 18.978], [2.497, 8.542, 22.79], [7.752, 7.395, 22.369], [7.752, 0.89, 20.78], [4.252, 0.89, 20.778], [2.502, 4.728, 21.268], [6.003, 8.543, 22.797], [9.503, 6.101, 22.738], [2.531, 4.986, 19.087], [2.353, 3.505, 15.365], [9.463, 10.238, 19.098], [6.027, 9.177, 16.92], [0.724, 0.993, 18.656], [7.735, 1.11, 18.68], [9.852, 7.535, 18.592], [7.756, 3.616, 20.973], [4.252, 6.141, 20.782], [0.755, 6.132, 20.785], [7.93, 5.447, 14.276], [0.754, 3.607, 20.975], [4.252, 7.392, 22.369], [5.999, 0.852, 22.734], [2.501, 9.977, 21.259], [2.469, 2.182, 18.842], [0.752, 8.856, 20.966], [2.505, 6.099, 22.739], [6.004, 4.732, 21.263], [9.618, 4.847, 19.167], [4.32, 1.207, 18.689], [7.463, 7.901, 17.669], [6.002, 9.98, 21.265], [9.506, 4.73, 21.266], [7.766, 6.68, 15.877], [5.808, 5.17, 19.026], [7.921, 5.128, 17.17], [4.252, 3.626, 15.016], [6.012, 2.345, 19.016], [2.5, 3.289, 22.796], [5.788, 10.003, 14.935], [4.253, 3.615, 20.978], [4.109, 5.106, 16.885], [2.206, 7.414, 18.114], [4.131, 6.22, 18.552], [4.36, 2.686, 17.124], [9.501, 0.849, 22.733], [4.253, 8.863, 20.98], [0.752, 0.883, 20.781], [6.228, 3.983, 15.427], [7.744, 2.602, 17.264], [7.751, 6.142, 20.785], [4.477, 4.053, 13.069], [9.278, 8.955, 17.381], [9.503, 3.291, 22.793], [6.0, 6.101, 22.737], [4.084, 10.423, 17.075], [7.753, 2.146, 22.362], [0.644, 6.142, 18.726], [7.752, 8.864, 20.978], [2.501, 0.847, 22.731], [4.251, 2.142, 22.364], [9.507, 3.645, 17.496], [2.585, 10.161, 19.099], [7.844, 3.376, 12.616], [7.862, 3.619, 14.343], [0.701, 4.909, 17.143], [0.683, 2.313, 17.053], [9.272, 7.906, 15.703], [0.891, 9.84, 17.29], [7.77, 10.365, 17.041], [9.449, 3.37, 15.164], [4.066, 1.935, 12.259], [3.294, 0.15, 14.647], [2.731, 8.828, 15.652], [0.716, 2.672, 15.102], [7.248, 1.773, 14.606], [6.056, 7.58, 15.573], [5.438, 8.351, 14.031], [6.487, 2.692, 11.445], [2.698, 9.069, 17.372], [8.045, 6.444, 18.909]]}, "run_times": ["melt and quench of 2 cells with the learned potential PET-MAD, 64 runs (161 atoms): 2,930 to 5,419 s each on 4 vCPUs (AMD EPYC, Intel Xeon).", "r²SCAN relaxation, 127 runs (161 atoms): 95 to 744 s each on 16 vCPUs (AMD EPYC, Intel Xeon).", "HSE06 single point, 4 runs (161 atoms): 447 to 603 s each on 16 vCPUs (AMD EPYC, Intel Xeon)."]}